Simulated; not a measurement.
{"property": "binding of a point defect to a dislocation", "host": "SiC", "host_structure": "zinc-blende", "dislocation": "90° Shockley partial", "burgers_vector": "1/6⟨112⟩, 1.78 Å long", "line": "⟨110⟩", "glide_plane": "{111}", "core": "Si core", "form": "glide set, with the double-period reconstruction", "defect": "interstitial He", "series": ["Interstitials at the 90° Shockley partial (Si core; double period) in 3C-SiC, by defect", "Interstitial He at the dislocations of 3C-SiC, by dislocation"], "definition": "The defect's energy in the perfect crystal less that at its best place found at the core, each over the same cell without it, so that a positive value means attraction. The defect is defined by the atoms added and removed, and may take any shape. The main value has the Fermi level at the middle of each method's own gap, and on each side the charge that HSE06 makes stable there, among those found. The cores' own bands keep their filling.", "cell": "A periodic cell of 576 atoms, 12.3 Å long along the line, has two straight dislocations of opposite sign, joined by a ribbon of intrinsic stacking fault. Each lies 15 Å from the nearest other, and the cell was strained to cancel its mean stress, except along the line. The two cores are chemically unlike. One dislocation takes the defect.", "method": "Plane-wave PAW DFT in our DFT code, at 0 K, with no vibrations or spin–orbit coupling. Every run has a cutoff of 330 eV (the middle of its fade, and below the program's default for many elements) and Gaussian smearing of 0.01 eV. r²SCAN relaxed the structures, at its own lattice. The values in HSE06 and a dielectric-dependent r²SCAN hybrid (15.3% exact exchange, which is 1/ε∞ in r²SCAN) are single points on those. Each supercell's energy follows our DFT code's search for lower electronic states, magnetic ones included. The reference is a perfect supercell of 576 atoms with the same length along the line. Forces are under 0.02 eV/Å, at the k-point (¼, ¼, ¼). Charged cells have Kumagai and Oba's correction, with r²SCAN's static permittivity (a mean of 9.8), and the two cells are aligned by the potential at the atoms farthest from the cores. A charge counts only where our own test finds its carriers bound to the defect, and not spread through the cell or along a core. A carrier that only a hybrid's own relaxation would trap is missed.", "search": "At the core the learned potential PET-MAD made 96 relaxations, from unlike hollows and other places and from random leaps. At each charge of the main search another learned potential relaxed 76 starts. DFT relaxed 14 structures: the lowest of those, and at other charges its own lowest and some with a bond opened. The perfect crystal was searched likewise, with 4 in DFT.", "known_errors": "This kind of calculation missed its small check against measurements. In Si, r²SCAN binds neutral O 44% and neutral B 90% more strongly than measured, and neutral Au 53% more weakly, though measurements average over sites. A weaker check of sites, mostly against images of nitride alloys, passed with 9 of 10: in eight cases in GaN, AlN and diamond (four from one experiment) r²SCAN puts the solute on the observed side of the core, as its size alone would, and in GaN it picks the dislocation that gathers more Al, but not the one that gathers more Mg. Binding energies in other hosts, and the charge levels, are unchecked. In 15 repeats, a cell with 1.8 times the atoms changed r²SCAN's binding by 0.025 eV (3%) on average, and by up to 0.08 eV (20%) for a charged dopant in GaAs. In 5, a longer line changed it by 0.016 eV (1%) on average. In 29 random cases, two searches from different seeds, one twice as wide and neither with exchanges of atoms, gave main values within 0.05 eV in 25. For a vacancy and an interstitial in SiC they differed by 0.6 and 0.7 eV (19 and 66%). In 6 cases the energy at some charge differed by over 0.1 eV, so the other charges and the levels are less sure. On 67 bindings in 14 semiconductors, r²SCAN in VASP differed by 0.024 eV (2%) on average, and at most by 0.18 eV (43%), for Cu in InP. That leaves out five in which VASP ended in another spin state, and those in which it gave no value. In 58 tests of r²SCAN, PBEsol and RPBE on small cells, these settings gave forces within 0.5% of those at 600 eV with the default cores.", "charge": {"at_the_core": 0, "in_the_perfect_crystal": 0}, "binding_energy_eV": {"r²SCAN": 1.15, "HSE06": 1.12, "dielectric-dependent r²SCAN hybrid": 1.15}, "agreement": "All find attraction. They span 0.03 eV, or 3% of their mean size.", "by_charge": {"+3": {"r²SCAN at the core": "6 Si + 5 C at 2.10–2.61 Å, 1.0 μB, but not stable while the clean core is neutral, so the core itself may hold these carriers", "r²SCAN in the perfect crystal": "not calculated"}, "+2": {"r²SCAN at the core": "6 Si + 5 C at 2.10–2.61 Å, 0.0 μB, but not stable while the clean core is neutral, so the core itself may hold these carriers", "r²SCAN in the perfect crystal": "leaves holes in a band"}, "+1": {"r²SCAN at the core": "4 Si + 5 C at 2.01–2.46 Å, 1.0 μB, but not stable while the clean core is neutral, so the core itself may hold these carriers", "r²SCAN in the perfect crystal": "not calculated"}, "0": {"r²SCAN at the core": "6 Si + 5 C at 2.11–2.60 Å, 0.0 μB", "r²SCAN in the perfect crystal": "4 Si + 6 C at 1.94–2.20 Å, 0.0 μB", "binding_eV": {"r²SCAN": 1.15, "HSE06": 1.12}}, "−2": {"r²SCAN at the core": "leaves electrons in a band", "r²SCAN in the perfect crystal": "leaves electrons in a band"}}, "charge_levels": {"about": "Transitions between the charges that count, in eV above the perfect crystal's valence edge, so with no shallow, hydrogen-like ones. HSE06 has only the charges that r²SCAN makes stable in or near its gap, at the core or in the crystal. The core's are given only within the window in which the clean core stays neutral, as judged by the clean array's bands and by opening a bond to trap two carriers.", "r²SCAN": {"crystal's_gap": 1.72, "in_the_perfect_crystal": "none found", "window": [0.52, 1.72], "at_the_core": "none found", "binding_eV_with_the_Fermi_level_at_the_window's_ends": [1.15, 1.15]}, "HSE06": {"crystal's_gap": 2.23, "in_the_perfect_crystal": "none found", "window": [0.64, 2.23], "at_the_core": "none found", "binding_eV_with_the_Fermi_level_at_the_window's_ends": [1.12, 1.12]}}, "by_place": {"about": "r²SCAN's binding at each unlike place that it relaxed, with the charge 0 there and in the perfect crystal.", "columns": ["x from the core's middle (Å)", "y", "the clean site's volume (% over the crystal's)", "nearest atoms", "binding (eV)"], "rows": [[-1.4, -0.8, 5.3, "6 Si + 5 C at 2.11–2.60 Å", 1.15], [1.3, -0.9, 8.0, "5 Si + 5 C at 2.01–2.51 Å", 0.94], [0.9, -0.4, 8.0, "4 C + 5 Si at 2.09–2.53 Å", 0.79], [-1.8, 1.3, 3.3, "4 Si + 5 C at 1.98–2.43 Å", 0.55]]}, "structures_in_r²SCAN": {"about": "Of the main states. Atoms are given in Å from the guest, with z along the line, and at the core y normal to {111}. The crystal's nearest neighbours are 1.89 Å apart. An interstitial's clean site is the six nearest atoms of the clean cell. A Löwdin charge depends on its basis, and suits only a comparison of the two places.", "clean_core": {"period_ang": 6.16, "in_6.16_ang_of_line": {"rings_of_3_4_5_or_7_atoms": {"5": 4, "7": 8}, "atoms_without_their_four_usual_neighbours": {"Si bonded to 3 C and 1 Si": 4}}, "shortest_and_longest_bonds_ang": {"Si–C": [1.84, 2.04], "Si–Si": [2.34, 2.34]}, "least_and_greatest_bond_angle_deg": [94, 134]}, "at_the_core": {"ang_from_the_core's_middle": 1.6, "side": "away from the extra half-plane (stretched)", "clean_site's_Voronoi_volume_percent_over_the_crystal's": 5.3, "electron's_potential_energy_at_the_clean_site_over_the_far_atoms'_eV": -0.16, "nearest_atoms": "6 Si + 5 C at 2.11–2.60 Å", "host_atoms_that_moved_over_0.3_bonds": 0, "Lowdin_charge_e": 0.09, "moment_added_to_the_cell_muB": 0.0, "atoms": ["He 0.00 0.00 0.00", "Si -1.78 -1.13 -0.16", "Si 1.29 -1.08 1.31", "C 0.51 0.77 -1.97", "C -2.05 0.78 -0.14", "Si 1.51 1.56 -0.60", "C 1.78 0.76 1.16", "C -0.72 -1.66 1.37", "Si 0.98 -1.10 -1.83", "Si -1.35 1.54 1.47", "Si -1.30 1.40 -1.73", "C -0.82 -1.76 -1.73", "C 2.07 -1.69 -0.29", "Si 0.77 1.54 2.49"]}, "in_the_perfect_crystal": {"nearest_atoms": "4 Si + 6 C at 1.94–2.20 Å", "host_atoms_that_moved_over_0.3_bonds": 0, "Lowdin_charge_e": 0.14, "moment_added_to_the_cell_muB": 0.0, "relaxation_volume_from_the_cell's_pressure_ang3": 3.9, "atoms": ["He 0.00 0.00 0.00", "Si 0.92 -0.65 1.59", "Si -1.83 -0.65 0.00", "Si 0.92 -0.65 -1.59", "Si 0.00 1.94 0.00", "C 0.90 1.27 1.55", "C -0.90 -1.27 1.55", "C -0.90 -1.27 -1.55", "C -1.79 1.27 0.00", "C 0.90 1.27 -1.55", "C 1.79 -1.27 0.00"]}}, "run_times": ["r²SCAN relaxation of the host alone in the dipole's cell, with a search for lower electronic states, in our DFT code (576 atoms): 19 s on one H100.", "a search of a defect's sites and shapes, with the learned potential PET-MAD, 2 runs (576 atoms): 343 to 471 s each on 16 vCPUs (AMD EPYC, Intel Xeon).", "r²SCAN relaxation of the defect in the dipole's cell, with a search for lower electronic states, in our DFT code, 14 runs (577 atoms): 18 to 49 s each on one H100.", "relaxations with a learned potential, and not DFT, 8 runs (577 atoms): 6 to 28 s each on one shared H100.", "HSE06 single point of the defect in the dipole's cell, with a search for lower electronic states, in our DFT code, 3 runs (577 atoms): 29 to 31 s each on one H100.", "HSE06 single point of the host alone in the dipole's cell, with a search for lower electronic states, in our DFT code (576 atoms): 29 s on one H100.", "r²SCAN relaxation of carriers that the clean core traps, in the dipole's cell, with a search for lower electronic states, in our DFT code, 2 runs (576 atoms): 20 to 21 s each on one H100.", "HSE06 single point of carriers that the clean core traps, in the dipole's cell, with a search for lower electronic states, in our DFT code (576 atoms): 29 s on one H100.", "dielectric-dependent r²SCAN hybrid single point of the defect in the dipole's cell, with a search for lower electronic states, in our DFT code (577 atoms): 39 s on one H100.", "dielectric-dependent r²SCAN hybrid single point of the host alone in the dipole's cell, with a search for lower electronic states, in our DFT code (576 atoms): 43 s on one H100.", "r²SCAN relaxation of the host alone in the perfect supercell, with a search for lower electronic states, in our DFT code (576 atoms): 245 s on 16 vCPUs (AMD EPYC).", "r²SCAN relaxation of the defect in the perfect supercell, with a search for lower electronic states, in our DFT code, 4 runs (577 atoms): 17 to 24 s each on one H100.", "HSE06 single point of the defect in the perfect supercell, with a search for lower electronic states, in our DFT code (577 atoms): 29 s on one H100.", "HSE06 single point of the host alone in the perfect supercell, with a search for lower electronic states, in our DFT code (576 atoms): 29 s on one H200.", "dielectric-dependent r²SCAN hybrid single point of the defect in the perfect supercell, with a search for lower electronic states, in our DFT code (577 atoms): 39 s on one H100.", "dielectric-dependent r²SCAN hybrid single point of the host alone in the perfect supercell, with a search for lower electronic states, in our DFT code (576 atoms): 36 s on one H200."]}